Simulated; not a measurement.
{"material": "Pnma PtGe(001) on Pnma SrRuO₃(010)", "family": "joints between two conductors", "design": {"substrate": "SrRuO3", "film": "PtGe", "fit": 1}, "method": "One abrupt interface between two stoichiometric slabs in vacuum, at 0 K, with the film strained to the substrate. Indices are on the axes of each space group's standard setting. Each crystal was relaxed beforehand in r²SCAN+rVV10 in VASP. The learned potential PET-MAD ranked its faces and endings, and with D3 chose the arrangement, and but for magnetic metals and some other magnets set the film's thinning and inner displacements and each slab's far face, which DFT holds as they are. r²SCAN+rVV10 in our DFT code (PAW, 480 eV, dipole correction) relaxed up to 6 Å on each side of the interface, and the same atoms of each slab alone, for up to three pairs of endings. The values are those of the pair with the highest work of separation less the cost of its two cuts, which is the potential's less what the bare slabs gain in DFT.", "check_against_measurements": {"summary": "The works were compared with published values for 30 pairs. The 6 pairs of solid elements, whose values rest on estimated surface energies, were 0.27 J/m² off (root mean square), but the 24 of a metal on a carbide, nitride or boride, mostly measured as liquid drops and then raised by 28% (the median by which the solid metals' calculated surface energies exceed their liquids' measured surface tensions), were 1.3 J/m² too high on average, and their differences hardly beat predicting none (1.15 against 1.26 J/m²). The work functions of 41 faces, nearly all of elements, were 0.31 eV off, and 0.11 eV too low on average. Works between other compounds, and the distance, are unchecked. About a fifth of the library was added after this comparison: most of its magnets, ordered alloys and semimetals, every crystal of over 24 atoms, and those with Pr, Nd or a noble gas.", "properties": {"work of separation": {"bar": "missed, with an error in a change of 1.18 J/m², against a bar of 0.45 and 1.44 for predicting no change", "least_change_taken_as_resolved": "1.45 J/m²"}, "contact potential": {"bar": "missed, with an error in a change of 0.41 eV, against a bar of 0.30 and 0.82 for predicting no change", "least_change_taken_as_resolved": "0.45 eV"}}}, "warnings": ["Nothing tests how far the two crystals would react in time, or whether this interface could be grown. Other faces, endings or oxygen contents can give very different values."], "substrate": {"formula": "SrRuO3", "space_group": "Pnma", "lattice_lengths_A": [5.531, 7.848, 5.568], "face": "(010)", "cells_in_the_ending": 1, "outer_planes_before_relaxing": "Ru₂O₂, O₂ at 0.5 Å, Sr₂O₂ at 2.2 Å", "on_the_relaxed_bare_face": "each element's outermost atom lies at a depth of 0.0 Å for O, 0.3 Å for Ru and 2.1 Å for Sr", "bare_work_function_eV": 4.8}, "film": {"formula": "PtGe", "space_group": "Pnma", "lattice_lengths_A": [5.757, 3.713, 6.092], "face": "(001)", "cells_in_the_ending": 1, "outer_planes_before_relaxing": "Ge, Pt at 0.6 Å, Pt at 1.3 Å, Ge at 2.0 Å", "on_the_relaxed_bare_face": "each element's outermost atom lies at a depth of 0.0 Å for Ge and 1.1 Å for Pt", "note": "The lattice lengths are the unstrained crystal's, and the bare levels the strained film's.", "bare_work_function_eV": 4.77}, "fit": "3 cells of PtGe(001) on 2 of SrRuO₃(010), with [100] along [001], in 61.6 Å² and 108 atoms; the film is strained by −0.7% and −3.3% in the plane and +3.0% along its normal", "values": {"work_of_separation_J_per_m2": 2.07, "shortest_distance_across_A": 1.79, "contact_potential_eV": -0.02}, "standard_errors": {}, "definitions": {"work_of_separation_J_per_m2": "The energy to part the interface into two relaxed slabs, with the film still strained.", "shortest_distance_across_A": "The shortest distance between an atom of the substrate and one of the film.", "contact_potential_eV": "The film's work function less the substrate's, on the bare faces that join."}, "search": ["the learned potential PET-MAD, with D3's dispersion, relaxed 32 placings of 2 pairs of endings, and has a work of separation of 1.76 J/m² for this one", "SrRuO₃ ends, before relaxing and in one cell of its face, in Ru₂O₂, O₂ at 0.5 Å, Sr₂O₂ at 2.2 Å", "PtGe ends, before relaxing and in one cell of its face, in Ge, Pt at 0.6 Å, Pt at 1.3 Å, Ge at 2.0 Å", "in the search, ferromagnetic SrRuO₃ kept its bulk's structure throughout"], "other_endings": ["in the same DFT with SrRuO₃ ending in Sr₂O₂, Ru₂O₂ at 1.8 Å, O₂ at 2.2 Å, which ranks 1.17 J/m² behind: contact potential +2.69 eV and work of separation 0.84 J/m², with a bare work function of 2.08 eV for SrRuO₃ and Ge–O nearest across (its joined cell's furthest atom, of Pt, moved 0.87 Å)"], "bonding": "shortest distance across 1.79 Å (Ge–O, the film's atom first); contacts within 1.17 times their covalent radii and 0.7 Å of both atoms' shortest: Ge–O 4.9 per nm² at 1.79–1.83 Å, Pt–Ru 6.5 per nm² at 2.72–2.91 Å", "structure": {"cell_A": [[0.0, 5.568, 0.0], [-11.063, 0.0, 0.0], [0.0, 0.0, 38.4]], "symbols": "Sr Sr O O O O Ru Ru O O Sr Sr O O O O Ru Ru O O Sr Sr O O O O Ru Ru O O Sr Sr O O O O Ru Ru O O Sr Sr O O O O Ru Ru O O Sr Sr O O O O Ru Ru O O Ge Pt Pt Ge Ge Pt Pt Ge Ge Pt Pt Ge Ge Pt Pt Ge Ge Pt Pt Ge Ge Pt Pt Ge Ge Pt Pt Ge Ge Pt Pt Ge Ge Pt Pt Ge Ge Pt Pt Ge Ge Pt Pt Ge Ge Pt Pt Ge", "substrate_atoms": 60, "positions_from_the_learned_potential_A": [[-0.12, 2.77, 7.54], [-2.89, 0.02, 7.54], [-2.75, 3.09, 7.54], [-5.51, 5.26, 7.54], [-1.54, 1.23, 9.27], [-4.31, 1.55, 9.27], [-5.53, 0.0, 9.5], [-2.77, 2.78, 9.5], [-3.99, 4.34, 9.73], [-1.22, 4.01, 9.73], [-5.41, 2.8, 11.46], [-2.64, 5.55, 11.46], [-2.79, 2.48, 11.46], [-0.02, 0.31, 11.46], [-1.22, 4.01, 13.2], [-3.99, 4.34, 13.2], [-2.77, 2.78, 13.42], [-5.53, 0.0, 13.42], [-4.31, 1.55, 13.65], [-1.54, 1.23, 13.65], [-0.12, 2.77, 15.39], [-2.89, 0.02, 15.39], [-2.75, 3.09, 15.39], [-5.51, 5.26, 15.39], [-1.54, 1.23, 17.12], [-4.31, 1.55, 17.12], [-5.53, 0.0, 17.35], [-2.77, 2.78, 17.35], [-3.99, 4.34, 17.57], [-1.22, 4.01, 17.57], [-5.66, 2.77, 7.54], [-8.42, 0.02, 7.54], [-8.28, 3.09, 7.54], [-11.04, 5.26, 7.54], [-7.08, 1.23, 9.27], [-9.84, 1.55, 9.27], [0.0, 0.0, 9.5], [-8.3, 2.78, 9.5], [-9.52, 4.34, 9.73], [-6.75, 4.01, 9.73], [-10.94, 2.8, 11.46], [-8.17, 5.55, 11.46], [-8.32, 2.48, 11.46], [-5.55, 0.31, 11.46], [-6.75, 4.01, 13.2], [-9.52, 4.34, 13.2], [-8.3, 2.78, 13.42], [0.0, 0.0, 13.42], [-9.84, 1.55, 13.65], [-7.08, 1.23, 13.65], [-5.66, 2.77, 15.39], [-8.42, 0.02, 15.39], [-8.28, 3.09, 15.39], [-11.04, 5.26, 15.39], [-7.08, 1.23, 17.12], [-9.84, 1.55, 17.12], [0.0, 0.0, 17.35], [-8.3, 2.78, 17.35], [-9.52, 4.34, 17.57], [-6.75, 4.01, 17.57], [-10.29, 1.11, 30.86], [-1.08, 2.72, 29.98], [-1.08, 5.55, 29.59], [-10.29, 3.91, 28.84], [-1.08, 1.66, 27.72], [-10.3, 0.0, 26.98], [-10.29, 2.78, 26.38], [-1.07, 4.47, 25.67], [-10.29, 1.09, 24.56], [-1.06, 2.73, 23.83], [-1.07, 5.49, 23.29], [-10.25, 3.92, 22.49], [-1.07, 1.69, 21.43], [-10.72, 5.53, 20.31], [-10.11, 2.71, 20.32], [-1.12, 3.85, 19.4], [-2.92, 1.11, 30.86], [-4.76, 2.72, 29.98], [-4.77, 5.55, 29.59], [-2.92, 3.91, 28.84], [-4.76, 1.66, 27.72], [-2.92, 0.0, 26.98], [-2.92, 2.78, 26.38], [-4.76, 4.47, 25.67], [-2.96, 1.11, 24.53], [-4.86, 2.8, 23.85], [-4.77, 0.0, 23.17], [-2.97, 3.77, 22.51], [-4.97, 1.52, 21.15], [-2.64, 5.46, 20.75], [-3.05, 2.64, 20.19], [-4.43, 4.48, 19.39], [-6.61, 1.11, 30.86], [-8.45, 2.72, 29.98], [-8.46, 5.55, 29.59], [-6.61, 3.91, 28.84], [-8.45, 1.66, 27.72], [-6.61, 0.0, 26.98], [-6.61, 2.78, 26.38], [-8.45, 4.47, 25.67], [-6.58, 1.08, 24.55], [-8.42, 2.75, 23.86], [-8.43, 5.51, 23.36], [-6.64, 3.92, 22.33], [-8.5, 1.09, 21.22], [-6.55, 5.52, 20.06], [-7.05, 2.74, 20.19], [-8.7, 4.52, 19.26]], "relaxed_positions_A": [[-0.12, 2.77, 7.54], [-2.89, 0.02, 7.54], [-2.75, 3.09, 7.54], [-5.51, 5.26, 7.54], [-1.54, 1.23, 9.27], [-4.31, 1.55, 9.27], [-5.53, 0.0, 9.5], [-2.77, 2.78, 9.5], [-3.99, 4.34, 9.73], [-1.22, 4.01, 9.73], [-5.41, 2.8, 11.46], [-2.64, 5.55, 11.46], [-2.79, 2.48, 11.46], [-0.02, 0.31, 11.46], [-1.21, 4.0, 13.22], [-3.98, 4.33, 13.16], [-2.76, 2.78, 13.42], [-5.52, 0.01, 13.41], [-4.31, 1.57, 13.59], [-1.57, 1.21, 13.65], [-0.1, 2.79, 15.42], [-2.84, -0.03, 15.47], [-2.75, 3.04, 15.35], [-5.36, 5.31, 15.33], [-1.58, 1.2, 17.28], [-4.38, 1.53, 17.23], [-5.69, 0.06, 17.32], [-2.84, 2.62, 17.44], [-4.0, 4.32, 17.53], [-1.15, 3.97, 17.53], [-5.66, 2.77, 7.54], [-8.42, 0.02, 7.54], [-8.28, 3.09, 7.54], [-11.04, 5.26, 7.54], [-7.08, 1.23, 9.27], [-9.84, 1.55, 9.27], [0.0, 0.0, 9.5], [-8.3, 2.78, 9.5], [-9.52, 4.34, 9.73], [-6.75, 4.01, 9.73], [-10.94, 2.8, 11.46], [-8.17, 5.55, 11.46], [-8.32, 2.48, 11.46], [-5.55, 0.31, 11.46], [-6.76, 4.01, 13.24], [-9.53, 4.34, 13.16], [-8.32, 2.77, 13.43], [-0.01, 0.01, 13.43], [-9.88, 1.56, 13.6], [-7.08, 1.23, 13.64], [-5.61, 2.77, 15.37], [-8.43, -0.03, 15.33], [-8.51, 3.04, 15.34], [-11.03, 5.33, 15.4], [-7.12, 1.28, 16.9], [-9.9, 1.75, 17.41], [0.06, 0.2, 17.48], [-8.23, 2.77, 17.42], [-9.3, 4.65, 17.56], [-6.76, 4.02, 17.14], [-10.22, 1.1, 30.77], [-1.01, 2.71, 29.89], [-1.01, 5.54, 29.5], [-10.22, 3.89, 28.75], [-1.0, 1.64, 27.63], [-10.23, -0.01, 26.89], [-10.22, 2.77, 26.29], [-1.0, 4.46, 25.58], [-10.22, 1.04, 24.48], [-0.98, 2.72, 23.82], [-1.01, 5.48, 23.17], [-10.19, 3.88, 22.41], [-1.04, 1.7, 21.39], [-10.69, 5.51, 20.32], [-10.08, 2.7, 20.22], [-1.12, 3.92, 19.32], [-2.85, 1.1, 30.77], [-4.69, 2.71, 29.89], [-4.7, 5.54, 29.5], [-2.85, 3.89, 28.75], [-4.69, 1.64, 27.63], [-2.85, -0.01, 26.89], [-2.85, 2.77, 26.29], [-4.69, 4.46, 25.58], [-2.91, 1.04, 24.45], [-4.74, 2.79, 23.82], [-4.77, -0.01, 23.03], [-2.9, 3.74, 22.46], [-4.92, 1.51, 21.06], [-2.66, 5.46, 20.71], [-3.0, 2.64, 20.16], [-4.41, 4.45, 19.3], [-6.54, 1.1, 30.77], [-8.38, 2.71, 29.89], [-8.38, 5.54, 29.5], [-6.54, 3.89, 28.75], [-8.38, 1.64, 27.63], [-6.54, -0.01, 26.89], [-6.54, 2.77, 26.29], [-8.38, 4.46, 25.58], [-6.52, 1.05, 24.47], [-8.38, 2.76, 23.8], [-8.35, 5.5, 23.21], [-6.57, 3.79, 22.27], [-8.47, 1.07, 21.09], [-6.5, 5.47, 20.02], [-6.99, 2.7, 20.05], [-8.64, 4.53, 19.26]], "largest_force_eV_per_A": 0.063}, "run_times": ["structure search with the learned potential PET-MAD and D3 (108 atoms): 174 s on 16 vCPUs (AMD EPYC).", "r²SCAN+rVV10 relaxation of a slab in our DFT code, 5 runs (48 to 108 atoms): 150 to 3,362 s each on 16 vCPUs (AMD EPYC, Intel Xeon).", "r²SCAN+rVV10 single point of a slab in our DFT code, 2 runs (108 atoms): 398 to 483 s each on 60 vCPUs (Intel Xeon).", "r²SCAN+rVV10 single point of a slab in our DFT code, 3 runs (48 to 60 atoms): 105 to 141 s each on 16 vCPUs (AMD EPYC, Intel Xeon)."]}